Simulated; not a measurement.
{"formula": "Cr2Pd2C", "space_group": "R-3m", "property": "Bader charges", "method": {"name": "r²SCAN, with Bader's analysis of the density", "program": "our DFT code", "known_error": "In our tests on over 100 crystals, our DFT code's and VASP's mean charges of an element differed by 0.01 e in the median, and by about 0.3 e at most, in perchlorates, where our DFT code's match a calculation with all the electrons."}, "notes": ["A Bader charge is not an oxidation state: in a salt it's usually smaller, and in an alloy it also counts how the atoms share the space.", "Our own script averages the atoms' charges, and gives any maximum of the density on a bond between two like atoms of a non-metal or metalloid to those atoms.", "Electrons between the atoms, as in an electride, count as an atom's unless the density has a maximum there.", "The remaining notes are on the crystal's structure and ground state.", "r²SCAN puts the magnetic metals Cr, Fe and Co too low in energy beside many of their compounds, so one that has been made can seem unstable, most of all where that element is among its competing phases.", "r²SCAN can give a metal moments that are too large, or that the real one lacks, and can choose the wrong order."], "caution": "The crystal's structure or ground state is in some doubt; see the notes after the results.", "structure": {"cell": {"a": 2.848, "c": 26.15}, "sites": [["Cr", "6c", 0, 0, 0.3759], ["Pd", "6c", 0, 0, 0.1227], ["C", "3a", 0, 0, 0]], "relaxed_in": "r²SCAN", "starting_structure": "a calculated one, made by putting other elements into a structure from the Materials Project or the Crystallography Open Database and relaxing it with the learned potential PET-OMat"}, "values": {"mean_charges_e": {"Cr": 1.1, "Pd": -0.34, "C": -1.52}, "mean_basin_volumes_Å3": {"Cr": 9.2, "Pd": 16.7, "C": 9.5}}, "ground_state": {"method": "r²SCAN", "program": "our DFT code", "energy_above_hull_meV_per_atom": 100, "magnetic_order": "antiferromagnetic"}, "notes_on_the_results": {"notes": ["The remaining notes are on the crystal's structure and ground state.", "In its magnetic order, a distortion strains the crystal by up to 1.1% and shifts atoms by up to 0.08 Å, which is averaged out in the structure that is given."]}, "run_times": {"this_property": ["Our DFT code, r²SCAN single point with Bader charges (20 atoms, 392 k-points, spin-polarised): 2.3 min on 16 vCPUs (AMD EPYC)."]}}